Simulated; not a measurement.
{"formula": "La2Ir", "space_group": "Pnma", "property": "electric field gradients and quadrupole couplings", "method": {"name": "r²SCAN", "program": "dft", "known_error": "These runs use's own PAW data, which differ from the ground state's."}, "notes": ["The gradients are for atoms at rest. Vzz is the tensor's principal value of largest size. A coupling is the size of eQVzz/h, for the isotope's tabulated quadrupole moment Q (Stone, IAEA, INDC(NDS)-0833, 2021). A site's number counts its element's sites in the structure's order.", "Spin–orbit coupling is left out, which can move the gradients at and beside Ir. In our tests it moved some heavy elements' by next to nothing, and Bi's in Bi₂Se₃ by over half."], "caution": "Some of these results are doubtful; see the notes after them.", "values": {"sites": {"La1": {"Vzz_1e21_V_per_m2": 9.05, "asymmetry": 0.14, "isotope": "139La", "quadrupole_coupling_size_MHz": 45.1, "highest_NQR_line_MHz": 9.64}, "La2": {"Vzz_1e21_V_per_m2": -6.56, "asymmetry": 0.99, "isotope": "139La", "quadrupole_coupling_size_MHz": 32.7, "highest_NQR_line_MHz": 6.27}, "Ir": {"Vzz_1e21_V_per_m2": 42.2, "asymmetry": 0.56, "Vzz_axis": "at 15° to its shortest bond (to La)", "isotope": "191Ir", "quadrupole_coupling_size_MHz": 833, "highest_NQR_line_MHz": 438}}}, "structure": {"cell": {"a": 7.321, "b": 5.233, "c": 8.87}, "sites": [["La", "4c", -0.004, 0.25, 0.1591], ["La", "4c", 0.3724, 0.25, 0.8956], ["Ir", "4c", 0.2529, 0.25, 0.561]], "relaxed_in": "r²SCAN", "starting_structure": "a calculated one from the Alexandria database"}, "ground_state": {"method": "r²SCAN", "program": "dft", "energy_above_hull_meV_per_atom": 5, "magnetic_order": "none"}, "notes_on_the_results": {"notes": ["By Löwdin's projections in the DFT code, Ir's d orbitals hold 8.02 electrons, and dxy + dx²−y² − (dxz + dyz)/2 − dz² is +0.08, with z along the axis of Vzz. These counts move charge from anions to cations, so they compare only between sites with like neighbours, and to about 0.03 electron. A positive imbalance makes Vzz more positive, but uneven p orbitals, which aren't counted, often outweigh it.", "The gradient at Ir is less sure than the known error says.", "At La1 and La2, a coarser mesh of k-points may change the gradient by up to a quarter, or by 0.04 × 10²¹ V/m² where it is small.", "Where the asymmetry is near 1, Vzz's sign and axis say little.", "The remaining notes are on the crystal's structure and ground state.", "The crystal lies 5 meV per atom above another structure of this formula, one from Alexandria in space group Pnma too but with its atoms arranged differently."]}, "run_times": {"this_property": ["r²SCAN single point with electric field gradients (12 atoms, 540 k-points): 2.4 min on 4 vCPUs (Intel Xeon).", "r²SCAN single point with electric field gradients on a coarser k-mesh as a check (12 atoms, 280 k-points): 43 s on 4 vCPUs (Intel Xeon).", "r²SCAN single point (12 atoms, 280 k-points): 16 s on 16 vCPUs (Intel Xeon).", "Together these used 17 vCPU-minutes."]}}